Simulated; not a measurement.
{"step": "Al(CH3CH(CH2)CH3)(Me-amd)* → Al(CH3CH(CH2)CH3)* + Me-amd*", "abbreviations": {"CH3CH(CH2)CH3": "isobutyl, C4H9", "Me-amd": "N,N'-dimethylacetamidinate, C4H9N2"}, "face": "RhAl(110)", "about": "Part of a network of reactions for the thermal atomic layer deposition of RhAl on itself. The slab was cut from the crystal at rev-vdW-DF2's lattice (a = 2.990 Å), and is 6.4 Å thick, with its lowest 50% of atoms held and Al and Rh outermost. In rev-vdW-DF2 it had the lowest surface energy of 8 endings of 5 low-index faces that aren't polar, each in its smallest cell, at chemical potentials midway between those of the film's equilibria with its two neighbouring solids. In rev-vdW-DF2's tests of this slab with Cl, CO and an adatom, a finer k-mesh than the energies' moved an energy of adsorption by up to 0.04 eV (2.3%), a wider cell (where the site was the same) by 0.009 eV (0.5%), and more held layers by 0.06 eV (3.7%), where the percentages are of those energies' mean size.", "method": "Plane-wave PAW DFT in our DFT code. rev-vdW-DF2 made the structures and vibrations, from starts that learned potentials proposed, and r²SCAN+rVV10, optB88-vdW and RPBE are single points on those structures. optB88-vdW is close kin to rev-vdW-DF2, so their agreement shows little, and RPBE has no dispersion, so it binds large fragments too weakly. A star marks what is adsorbed. Each fragment is alone in its cell on a clean face, where a film that grows is crowded and rough. Energies are electronic, with no zero-point energy unless they say so. The slab is Al56Rh56, with its lowest 56 atoms held, in a cell of 1.77 nm² by 25 Å, with a dipole correction. Its k-mesh is 2×2 shifted for structures and 2×2 shifted for energies, which are extrapolated from a Gaussian smearing of 0.2 eV. Each energy had a search for lower electronic states. rev-vdW-DF2's also tested for a magnet, and the other methods have spin only where it found one. Wavenumbers are with the slab held still, so by the reduced mass the stretch of a bond to one of its atoms is too low, by up to about half where that atom is much the lighter. Reactants and products are each at their lowest found, and apart, from runs that aren't among those timed here. Atoms count as bonded within 1.22 times the sum of their covalent radii plus 0.1 Å, and hollows of different stacking aren't told apart.", "search": "The learned potential PET-MAD began 32 scans, and refined the lowest, which it also tried at 24 other places. Another learned potential climbed from 32 copies of the lowest tops. DFT tried 2 of the lowest paths, and a lower one may exist. Moves between sites and conformers are taken to be faster than the step. One calculator jumped between all these structures, which is the likely cause of any warning on its trajectory's energy.", "known_errors": ["Against 15 barriers of small molecules on Ru, Rh, Ir and NiAl, derived from measurements (three are those of functionals that match molecular beams, one of them RPBE), the mean absolute error was 0.41 eV (46% of the mean size) in rev-vdW-DF2, 0.50 (55%) in r²SCAN+rVV10, 0.35 (39%) in optB88-vdW and 0.16 (18%) in RPBE. On average rev-vdW-DF2 put the 7 from the gas 0.56 eV (77%) too low, the 5 splittings on the surface 0.29 eV (31%) too low and the 3 recombinations 0.28 eV (22%) too high. In rev-vdW-DF2, 29 differences between them of over 0.2 eV (0.87 on average) were 58% off, and 86% had the right sign. So rev-vdW-DF2 missed our pass mark (0.2 eV and 25%, with differences under 50% off and 85% right in sign). RPBE met it. Trends between faces are barely tested. No measured case had a halogen, a precursor or a large ligand, or was on Mo or a silicide.", "In all 26 whole reactions that were checked against tabulated enthalpies (of metal halides, carbonyls and RuO₄), all four methods put the way from the gaseous precursor to the film too far uphill, by a mean 1.6 to 1.9 eV a molecule (47% to 57% of the mean size). Their spread doesn't show this error, and how it's shared among the steps is unknown.", "A random 162 steps were searched again on PET-MAD alone, about three times as hard and from another seed. In rev-vdW-DF2 its top was over 0.1 eV lower (about 14% of a typical barrier) in 24, and that much higher in 11. Only 10 of the lower ones were converged saddles that lead to the products, and those were at most 0.5 eV lower.", "As a test of the program alone, VASP made r²SCAN+rVV10 single points on the same structures for 1099 steps of smaller fragments without spin. Its barriers differed from our DFT code's by a mean 0.004 eV (0.6% of their mean size), and by at most 0.03."], "outcome": "The top is a saddle that was converged on DFT's forces, with a negative curvature along its mode. DFT relaxations from its two sides gave the structures before and after it. Those could stop at 0.05 eV/Å, so either may be a shelf and no true minimum. It's the highest point of a path of several stages, not all of which DFT followed.", "top_above_the_reactants_eV": {"rev-vdW-DF2": 0.51, "r²SCAN+rVV10": 0.49, "optB88-vdW": 0.55, "RPBE": 0.52, "range": "0.06 eV, 12% of their mean size (0.06 eV without RPBE)"}, "reaction_energy_eV": {"rev-vdW-DF2": 0.27, "r²SCAN+rVV10": 0.23, "optB88-vdW": 0.37, "RPBE": 0.07, "range": "0.30 eV, 128% of their mean size (0.14 eV without RPBE)", "signs": "agree"}, "rates": {"about": "By transition-state theory, at kT/h over the highest in free energy of the top and the two sides, with no tunnelling, diffusion or count of equivalent paths. Where two fragments meet, a constant is per site, and is to be multiplied by both coverages. The adsorbate's atoms vibrate harmonically on a rigid slab, with imaginary modes and those under 50 cm⁻¹ raised to that, which understates the entropy of what is loosely bound.", "°C": [200, 300, 400], "forward": {"rev-vdW-DF2_zero_point_change_to_the_top_eV": 0.01, "rev-vdW-DF2_prefactor_over_the_top_at_300_°C_per_s": "3.8e+12", "log10_rate_constant_per_s": {"rev-vdW-DF2": [7.0, 8.0, 8.7], "r²SCAN+rVV10": [7.2, 8.1, 8.8], "optB88-vdW": [6.6, 7.6, 8.4], "RPBE": [6.9, 7.9, 8.6], "range": [0.6, 0.5, 0.4], "range_without_RPBE": [0.6, 0.5, 0.4]}}, "backward": {"rev-vdW-DF2_zero_point_change_to_the_top_eV": -0.01, "rev-vdW-DF2_prefactor_over_the_top_at_300_°C_per_s": "1.3e+12", "log10_rate_constant_per_s": {"rev-vdW-DF2": [9.6, 10.1, 10.4], "r²SCAN+rVV10": [9.4, 9.9, 10.3], "optB88-vdW": [10.3, 10.6, 10.8], "RPBE": [7.4, 8.2, 8.8], "range": [2.9, 2.4, 2.0], "range_without_RPBE": [0.9, 0.7, 0.5]}}}, "in_rev-vdW-DF2": {"apart": {"Al(CH3CH(CH2)CH3)(Me-amd)*": "Al to 1 Al and 1 Rh; N to 1 Al", "Al(CH3CH(CH2)CH3)*": "Al to 2 Al and 2 Rh", "Me-amd*": "N to 1 Al; N to 1 Rh"}, "along_the_path": {"before": {"eV_against_the_top_on_the_structures_mesh": -0.17, "parting_Al1–N25_Å": 2.1, "bonded": "Al to 2 Al and 2 Rh; N to 1 Al (×2)"}, "top": {"eV_against_the_top_on_the_structures_mesh": 0.0, "parting_Al1–N25_Å": 2.79, "bonded": "Al to 2 Al and 2 Rh; N to 1 Al (×2)"}, "after": {"eV_against_the_top_on_the_structures_mesh": -0.11, "parting_Al1–N25_Å": 3.43, "bonded": "Al to 2 Al and 2 Rh; N to 1 Al; N to 1 Al and 1 Rh"}}, "at_the_top": {"bonds_to_the_slab_Å": {"Al1–Rh(s)": [2.46, 2.46], "Al1–Al(s)": [2.78, 2.9], "N19–Al(s)": [1.97], "N25–Al(s)": [2.05]}, "own_bonds_Å": {"Al1–C2": 1.99, "C2–C5": 1.54, "C5–C7": 1.53, "C5–C11": 1.53, "C15–N19": 1.47, "N19–C20": 1.33, "C20–C21": 1.51, "C20–N25": 1.36, "N25–C26": 1.47}, "bader_charge_e": 0.17, "bader_charges_e": {"Al1": 1.78, "C2": -0.67, "C5": 0.09, "C7": 0.01, "C11": 0.01, "C15": 0.32, "N19": -1.34, "C20": 0.99, "C21": 0.01, "N25": -1.32, "C26": 0.3}, "work_function_eV": {"clean": 5.02, "with_it": 4.11}, "d_band_centre_of_the_bonded_atoms_when_clean_eV": -1.62, "largest_move_of_a_slab_atom_Å": 0.24, "wavenumbers_cm-1": "60i 21 37 48 64 70 88 91 99 143 156 176 193 207 215 231 237 245 267 276 298 334 361 362 417 479 515 553 594 606 630 787 805 894 939 942 943 990 994 999 1018 1073 1084 1092 1126 1131 1148 1159 1179 1290 1316 1329 1349 1357 1364 1372 1385 1397 1402 1415 1426 1429 1430 1437 1446 1449 1451 1452 1500 2827 2869 2902 2902 2908 2914 2921 2948 2959 2959 2971 2976 2982 2985 2995 2998 3012 3086", "structure_Å": "Al1 0.00 0.00 1.85; C2 -0.06 0.31 3.82; H3 0.55 -0.46 4.32; H4 0.47 1.27 3.98; C5 -1.46 0.36 4.46; H6 -1.32 0.57 5.54; C7 -2.17 -0.99 4.34; H8 -1.58 -1.80 4.78; H9 -3.15 -0.97 4.84; H10 -2.34 -1.24 3.28; C11 -2.31 1.49 3.89; H12 -2.53 1.32 2.82; H13 -1.80 2.46 3.96; H14 -3.28 1.57 4.40; C15 4.22 0.69 3.01; H16 5.20 0.28 3.33; H17 3.65 1.02 3.89; H18 4.42 1.59 2.40; N19 3.46 -0.26 2.19; C20 2.83 -1.27 2.77; C21 3.12 -1.66 4.19; H22 3.68 -2.61 4.19; H23 3.74 -0.92 4.70; H24 2.21 -1.82 4.78; N25 1.93 -2.00 2.06; C26 1.39 -3.20 2.74; H27 2.19 -3.87 3.09; H28 0.78 -3.77 2.01; H29 0.73 -2.94 3.58; Al(s) -1.29 1.75 -0.07; Al(s) 1.28 -1.77 0.13; Rh(s) 1.14 0.87 -0.16; Rh(s) -1.21 -0.88 -0.10; Al(s) 3.59 0.01 0.24"}}, "notes": ["Whatever has over nine atoms other than H is in a wider cell than the rest. Each energy is taken against its own cell's clean slab."], "run_times": ["a search for a fragment's poses with the learned potential PET-MAD (141 atoms): 1,623 s on 16 vCPUs (AMD EPYC).", "a search for a step's saddles with the learned potential PET-MAD (141 atoms): 2,637 s on 16 vCPUs (Intel Xeon).", "rev-vdW-DF2 search for a saddle and its ends in our DFT code, with the learned potential PET-MAD choosing the steps, 2 runs (141 atoms): 2,449 to 2,813 s each on 16 vCPUs (Intel Xeon).", "rev-vdW-DF2 relaxation of a slab in our DFT code (112 atoms): 67 s on 16 vCPUs (AMD EPYC).", "rev-vdW-DF2 single point on a slab in our DFT code, with a search for lower electronic states, 3 runs (112 to 141 atoms): 44 to 496 s each on 16 vCPUs (AMD EPYC).", "r²SCAN+rVV10 single point on a slab in our DFT code, with a search for lower electronic states, 2 runs (112 to 141 atoms): 207 to 304 s each on 16 vCPUs (AMD EPYC, Intel Xeon).", "optB88-vdW single point on a slab in our DFT code, with a search for lower electronic states, 2 runs (112 to 141 atoms): 58 to 112 s each on 16 vCPUs (AMD EPYC, Intel Xeon).", "RPBE single point on a slab in our DFT code, with a search for lower electronic states, 2 runs (112 to 141 atoms): 45 to 108 s each on 16 vCPUs (AMD EPYC, Intel Xeon).", "searches for saddles and their ends with a learned potential, and not DFT (141 atoms): 13 s on one shared H100.", "rev-vdW-DF2 force constants of an adsorbate by finite differences in our DFT code, 5 runs (141 atoms): 847 to 3,419 s each on 16 vCPUs (AMD EPYC, Intel Xeon)."]}